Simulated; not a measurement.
{"formula": "V3Te2", "space_group": "I4/mmm", "property": "a calculation that gave no result", "of": {"calculation": "small strains"}, "method": {"name": "small strains, for the crystal as relaxed in r²SCAN+rVV10", "program": "The DFT code for the ground state"}, "notes": ["The remaining notes are on the crystal's structure and ground state.", "r²SCAN+rVV10 can give a metal moments that are too large, or that the real one lacks, and can choose the wrong order."], "structure": {"cell": {"a": 3.329, "c": 17.889}, "sites": [["V", "2a", 0, 0, 0], ["V", "4e", 0, 0, 0.4266], ["Te", "4e", 0, 0, 0.1562]], "relaxed_in": "r²SCAN+rVV10", "starting_structure": "a calculated one from the Open Quantum Materials Database"}, "ground_state": {"method": "r²SCAN+rVV10", "program": "dft", "energy_above_hull_meV_per_atom": 247, "magnetic_order": "ferrimagnetic"}, "notes_on_the_results": {"notes": ["A strained cell's electrons did not reach self-consistency."]}, "run_times": {"this_calculation": ["r²SCAN+rVV10 relaxation in a fixed cell for the elastic constants, 3 runs (10 atoms, 12×12×12 k-mesh, spin-polarised): from 19 min to 21 min (both of those: 8 steps) on 16 vCPUs (AMD EPYC), summing to 61 min.", "r²SCAN+rVV10 relaxation in a fixed cell for the elastic constants, with its SCF unconverged, 5 runs (10 atoms, 12×12×12 k-mesh, spin-polarised): 9.3 to 26 min each on 16 vCPUs (AMD EPYC), summing to 89 min.", "Together these used 40 vCPU-hours."]}}